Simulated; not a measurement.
{"formula": "YCuSnTe3", "space_group": "Pnma", "property": "Bader charges", "method": {"name": "r²SCAN+rVV10, with Bader's analysis of the density", "program": "our DFT code", "known_error": "In our tests on over 100 crystals, our DFT code's and VASP's mean charges of an element differed by 0.01 e in the median, and by about 0.3 e at most, in perchlorates, where our DFT code's match a calculation with all the electrons."}, "notes": ["A Bader charge is not an oxidation state: in a salt it's usually smaller, and in an alloy it also counts how the atoms share the space.", "Our own script averages the atoms' charges, and gives any maximum of the density on a bond between two like atoms of a non-metal or metalloid to those atoms.", "The values leave out spin–orbit coupling.", "The remaining notes are on the crystal's structure and ground state.", "r²SCAN+rVV10 puts Cu's and Ag's filled d levels too high, so such a compound's gap is typically 0.6 to 1.1 eV too narrow, and can close.", "With spin–orbit coupling a gap in r²SCAN+rVV10 is usually too narrow, so it needn't be nearer the real one than the gap without."], "caution": "The crystal's structure or ground state is in some doubt; see the notes after the results.", "structure": {"cell": {"a": 11.144, "b": 4.245, "c": 14.332}, "sites": [["Y", "4c", 0.0266, 0.25, 0.2397], ["Cu", "4c", 0.2395, 0.25, 0.7244], ["Sn", "4c", 0.292, 0.25, 0.0022], ["Te", "4c", 0.0469, 0.25, 0.6119], ["Te", "4c", 0.2695, 0.25, 0.336], ["Te", "4c", 0.4059, 0.25, 0.5992]], "relaxed_in": "r²SCAN+rVV10", "starting_structure": "a calculated one from the Open Quantum Materials Database"}, "values": {"mean_charges_e": {"Y": 1.81, "Cu": 0.12, "Sn": 0.83, "Te": -0.92}, "mean_basin_volumes_Å3": {"Y": 16.1, "Cu": 16.1, "Sn": 25.2, "Te": 37.4}}, "ground_state": {"method": "r²SCAN+rVV10", "program": "our DFT code", "energy_above_hull_meV_per_atom": 46, "magnetic_order": "none"}, "notes_on_the_results": {"notes": ["The remaining notes are on the crystal's structure and ground state.", "The ground state's band edges weren't searched for again with spin–orbit coupling, so its gap with that may be too wide."]}, "run_times": {"this_property": ["Our DFT code, r²SCAN+rVV10 single point with Bader charges (24 atoms, 56 k-points): 31 s on 16 vCPUs (AMD EPYC)."]}}